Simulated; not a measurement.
{"formula": "CsSmGeSe4", "space_group": "P2_12_12_1", "property": "relaxed structure and ground state", "method": {"name": "r²SCAN-L", "program": "VASP 6.6.1", "in_general": "The crystal is relaxed with density functional theory in VASP, a plane-wave PAW code, using r²SCAN-L, a meta-GGA functional that takes the density's Laplacian in place of the orbitals' kinetic energy, with spin. DFT starts from a learned potential's guess (PET-MAD or PET-OMat) where that lies near the starting structure, and from the starting structure too where the guess goes far. A few collinear magnetic orders are tried wherever a moment survives, and the relaxation keeps the starting symmetry unless such an order lowers it. All this is at 0 K, for perfectly ordered crystals, without zero-point energy, spin–orbit coupling, a Hubbard U or long-range dispersion forces. VASP gives the energies, forces and stresses, and our own optimiser moves the atoms and the cell, with the stress corrected for the finite cutoff. With moments it converges badly in VASP at these settings. In our tests on 16 small magnets a tenth of its runs failed, and only four crystals had a result after four or more hours on 16 CPUs. Four elements that it doesn't take here converged in it to energies that seem too low by over 0.1 eV per atom, and a compound could do the same.", "caveats": ["Sm's empty 4f level may really lie below the conduction band, and narrow the gap.", "Holding 4f in the core can leave false steps in formation energy against La and Lu, which keep it in the valence. We haven't measured them in r²SCAN-L. A frozen 4f shell overstates the lanthanides' contraction. In our r²SCAN tests against measured cells, insulators' volumes were typically 2% too large with Pr or Nd and 1 to 2% too small with Dy to Tm, against 0.5% too large with Y, La or Lu.", "In our tests this functional took one or more elements, which it isn't run on, to energies that seem too low by over 0.1 eV per atom. A compound could do the same.", "Our PAW files hold the 4f electrons of Sm in the core, as those of a trivalent ion, so its 4f moments and levels are left out unless a method treats that shell by name."]}, "notes": ["Sm is calculated as trivalent, with its 4f electrons held in the core, so their moment and levels are left out."], "values": {"volume_Å3_per_atom": 32.01, "density_g_per_cm3": 4.98, "formation_energy_eV_per_atom": -1.305, "band_gap_eV": 1.94, "least_direct_gap_eV": 1.94, "magnetic_order_without_4f_moments": "none"}, "structure": {"cell": {"a": 6.796, "b": 7.137, "c": 18.475}, "sites": [["Cs", "4a", -0.0113, 0.0069, 0.0307], ["Sm", "4a", 0.207, 0.5169, 0.7268], ["Ge", "4a", 0.2106, 0.0191, 0.3342], ["Se", "4a", 0.055, 0.7411, 0.8555], ["Se", "4a", 0.0626, 0.5151, 0.0891], ["Se", "4a", 0.096, 0.255, 0.8478], ["Se", "4a", 0.1003, 0.0868, 0.2161]], "relaxed_in": "r²SCAN-L", "starting_structure": "a measured one from the Crystallography Open Database", "before_relaxation": {"space_group": "P2_12_12_1", "cell": {"a": 6.707, "b": 7.067, "c": 18.334}, "sites": [["Cs", "4a", 0.007, 0.0073, 0.0307], ["Sm", "4a", 0.2068, 0.5184, 0.7265], ["Ge", "4a", 0.2108, 0.0177, 0.3356], ["Se", "4a", 0.0556, 0.7395, 0.8564], ["Se", "4a", 0.0641, 0.5145, 0.0879], ["Se", "4a", 0.0958, 0.2576, 0.8492], ["Se", "4a", 0.1034, 0.0794, 0.2161]]}}, "measured": ["Measured at 298 K: a = 6.707 Å, b = 7.067 Å and c = 18.334 Å (Martin and Dorhout, Inorganic Chemistry, 2003; COD 4310304). The relaxed volume is 3.1% larger. In the measured cell, the relaxed fractional coordinates put every atom within 0.13 Å of its measured place."], "notes_on_the_results": {"notes": ["Relaxed CsSmGeSe₄: space group P2_12_12_1, 28 atoms in the primitive cell, 32.01 Å³ per atom, 4.98 g/cm³", "Neighbours: Cs has 9 Se at 3.56 to 4.49 Å and 2 Ge at 4.17 and 4.49 Å [1 more Se at 4.73 Å]. Sm has 7 Se at 2.97 to 3.12 Å. Ge has 4 Se (1 at 2.34, 1 at 2.36 and 2 at 2.37 Å) [GeSe₄ tetrahedron, angles 102 to 116°]. Se1 and Se3 have 1 Ge at 2.37 Å, 2 Sm at 3.00 to 3.06 Å and 2 Cs at 3.78 to 4.03 Å. Se2 has 1 Ge at 2.34 Å, 1 Sm at 3.00 Å and 4 Cs (3 at 3.65 to 3.82 and 1 at 4.49 Å). Se4 has 1 Ge at 2.36 Å, 2 Sm at 2.97 and 3.12 Å and 1 Cs at 3.56 Å. The shortest Sm–Ge distance is 3.57 Å.", "DFT ends in this structure both from the starting structure and from a learned potential's guess.", "Formation energy: −1.305 eV per atom, from bcc Cs (space group Im-3m), rhombohedral Sm (space group R-3m), Ge (space group Fd-3m) and trigonal Se (space group P3_121).", "Holding 4f in the core can leave false steps in formation energy against La and Lu, which keep it in the valence. We haven't measured them in r²SCAN-L. A frozen 4f shell overstates the lanthanides' contraction. In our r²SCAN tests against measured cells, insulators' volumes were typically 2% too large with Pr or Nd and 1 to 2% too small with Dy to Tm, against 0.5% too large with Y, La or Lu. Sm's empty 4f level may really lie below the conduction band, and narrow the gap.", "Magnetism: no moments survive from a start with parallel spins. Sm's 4f moment is left out, since its 4f electrons are held in the core.", "Band gap (r²SCAN-L): 1.94 eV, direct, at Γ."]}, "run_times": {"this_calculation": ["The learned potential PET-OMat, first guess at the structure, which DFT may not use (28 atoms): 8 s on 4 vCPUs (AMD EPYC).", "VASP, r²SCAN-L single point, 3 runs (28 atoms): from 7.7 min (9 k-points, spin-polarised, light settings) to 21 min (36 k-points) on 16 vCPUs, summing to 41 min.", "The learned potential PET-OMat, finite-difference Hessian to precondition DFT's relaxation, 2 runs (28 atoms): 13 to 15 s each on 4 vCPUs (AMD EPYC).", "VASP, r²SCAN-L relaxation, 2 runs (28 atoms, 9 k-points): 19 min (4 steps) and 25 min (5 steps) on 16 vCPUs (AMD EPYC).", "VASP, r²SCAN-L single point with band energies (28 atoms, 12 k-points, bands at 37 k-points): 20 min on 16 vCPUs (AMD EPYC).", "Together these used 28 vCPU-hours."]}}